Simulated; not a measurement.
{"formula": "Ba3Ag3In", "space_group": "Cmcm", "property": "electric field gradients and quadrupole couplings", "method": {"name": "r²SCAN", "program": "dft", "known_error": "In our tests on 74 crystals, 83 quadrupole couplings of various elements lay typically 10% from the measured ones, and within 25% four times in five, though small ones can be far off."}, "notes": ["The gradients are for atoms at rest. Vzz is the tensor's principal value of largest size. A coupling is the size of eQVzz/h, for the isotope's tabulated quadrupole moment Q (Stone, IAEA, INDC(NDS)-0833, 2021). A site's number counts its element's sites in the structure's order.", "Spin–orbit coupling is left out, which can move the gradients at and beside In. In our tests it moved some heavy elements' by next to nothing, and Bi's in Bi₂Se₃ by over half."], "caution": "Some of these results are doubtful; see the notes after them.", "structure": {"cell": {"a": 4.864, "b": 12.031, "c": 15.789}, "sites": [["Ba", "4c", 0, -0.0023, 0.25], ["Ba", "8f", 0, 0.2834, 0.0998], ["Ag", "4c", 0, 0.6952, 0.25], ["Ag", "8f", 0, 0.4301, 0.5921], ["In", "4a", 0, 0, 0]], "relaxed_in": "r²SCAN", "starting_structure": "a calculated one from the Alexandria database"}, "values": {"sites": {"Ba1": {"Vzz_1e21_V_per_m2": 5.52, "asymmetry": 0.94, "isotope": "137Ba", "quadrupole_coupling_size_MHz": 31.5, "highest_NQR_line_MHz": 17.9}, "Ba2": {"Vzz_1e21_V_per_m2": 7.83, "asymmetry": 0.43, "isotope": "137Ba", "quadrupole_coupling_size_MHz": 44.7, "highest_NQR_line_MHz": 23.0}, "Ag1": {"Vzz_1e21_V_per_m2": 6.87, "asymmetry": 0.86}, "Ag2": {"Vzz_1e21_V_per_m2": 10.3, "asymmetry": 0.19}, "In": {"Vzz_1e21_V_per_m2": -5.96, "asymmetry": 0.34, "Vzz_axis": "at 83° to its shortest bond (to Ag)", "isotope": "115In", "quadrupole_coupling_size_MHz": 111, "highest_NQR_line_MHz": 18.4}}}, "ground_state": {"method": "r²SCAN", "program": "dft", "energy_above_hull_meV_per_atom": 32, "magnetic_order": "none"}, "notes_on_the_results": {"notes": ["By Löwdin's projections, In's p orbital along the axis of Vzz holds 0.91 electrons, and the two across it 0.81 each on average. These counts move charge from anions to cations, so they compare only between sites with like neighbours, and to about 0.03 electron. In our tests an imbalance of under 0.2 electron followed the gradient poorly.", "At Ba1, Ba2, Ag1 and Ag2, a coarser mesh of k-points may change the gradient by up to a quarter, or by 0.04 × 10²¹ V/m² where it is small.", "Where the asymmetry is near 1, Vzz's sign and axis say little."]}, "run_times": {"this_property": ["r²SCAN single point with electric field gradients, 2 runs (14 atoms): 21 s (192 k-points) and 31 s (480 k-points) on 16 vCPUs (AMD EPYC).", "r²SCAN single point (14 atoms, 192 k-points): 24 s on 16 vCPUs (AMD EPYC).", "Together these used 20 vCPU-minutes."]}}